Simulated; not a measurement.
{"formula": "CuAg2Zn8", "space_group": "C2/m", "property": "relaxed structure and formation energy", "method": {"name": "r²SCAN", "program": "dft", "known_error": "On alloys and other crystals with few anions or none in our tests, it missed measured formation enthalpies by 0.05 eV per atom and volumes by 1.5% on average. Its competing phases and elements may have used any of our builds. Put on one zero, their energies agreed within 0.13 meV per atom in nine of ten, but about one magnetic run in fifty ended in another state."}, "notes": ["A learned potential took the relaxation's first steps, and DFT finished it. No distortion of lower symmetry was looked for, except any that an order of spins or orbitals brings, so the crystal may be unstable against one.", "The hull is built from a list of measured and predicted phases of these elements, in the same method. Most of those were relaxed by a learned potential and then loosely by DFT, which in a few left the potential's cell as it was.", "In our tests the cohesive energies of 22 transition metals missed by 0.4 eV per atom on average, and a compound carries its elements' errors in proportion.", "The states at the Fermi level are averaged over about 0.1 eV.", "A label such as Zn1 counts that element's sites, in the structure's order.", "The formation energy is relative to fcc Cu, fcc Ag and hcp Zn.", "Our list of phases has no other structure of this formula, so none was compared."], "structure": {"cell": {"a": 13.884, "b": 3.818, "c": 6.153, "beta": 105.99}, "sites": [["Cu", "2a", 0, 0, 0], ["Ag", "4i", 0.275, 0, 0.3539], ["Zn", "4i", 0.0866, 0, 0.4415], ["Zn", "4i", 0.1743, 0, 0.9055], ["Zn", "4i", 0.3689, 0, 0.8326], ["Zn", "4i", 0.4593, 0, 0.2723]], "relaxed_in": "r²SCAN", "before_relaxation": {"source": "a calculated one from the Alexandria database", "space_group": "C2/m", "cell": {"a": 14.113, "b": 3.929, "c": 6.231, "beta": 106.82}, "sites": [["Cu", "2a", 0, 0, 0], ["Ag", "4i", 0.2756, 0, 0.3551], ["Zn", "4i", 0.0863, 0, 0.4404], ["Zn", "4i", 0.1737, 0, 0.905], ["Zn", "4i", 0.3681, 0, 0.8328], ["Zn", "4i", 0.4594, 0, 0.272]]}}, "values": {"formation_energy_eV_per_atom": -0.022, "energy_above_hull_meV_per_atom": 39, "cohesive_energy_eV_per_atom": 1.97, "band_gap_eV": 0.0, "states_at_fermi_level_per_eV_per_atom": 0.21, "unenhanced_sommerfeld_coefficient_mJ_per_K2_per_mol_of_atoms": 0.5, "density_g_per_cm3": 8.5, "volume_Å3_per_atom": 14.25, "magnetic_order": "none", "dimensions_of_bonding": 3, "is_polar": false, "nearest_neighbours_Å": {"Zn–Zn": 2.61, "Cu–Zn": 2.64, "Ag–Zn": 2.7}, "neighbours": {"Cu": "12 Zn (6 at 2.64, 2 at 2.65 and 4 at 2.70 Å) [cuboctahedron]", "Ag": "10 Zn at 2.70 to 2.87 Å and 2 Ag at 2.84 Å [cuboctahedron]", "Zn1": "8 Zn at 2.61 to 2.79 Å, 1 Cu at 2.65 Å and 3 Ag (2 at 2.75 and 1 at 2.81 Å) [cuboctahedron]", "Zn2": "1 Cu at 2.64 Å, 8 Zn at 2.67 to 2.86 Å and 3 Ag (2 at 2.70 and 1 at 2.73 Å) [cuboctahedron]", "Zn3": "7 Zn at 2.64 to 2.86 Å, 2 Cu at 2.64 Å and 3 Ag (2 at 2.77 and 1 at 2.87 Å) [cuboctahedron]", "Zn4": "9 Zn at 2.61 to 2.79 Å, 2 Cu at 2.70 Å and 1 Ag at 2.74 Å [cuboctahedron]"}, "shortest_distances_of_other_pairs_Å": {"Cu–Cu": 3.82, "Cu–Ag": 3.84}, "lowest_mixture_of_other_formulas": [{"formula": "AgZn2", "space_group": "Fd-3m", "share_of_atoms": 0.369, "formation_energy_eV_per_atom": -0.048, "structure_is_by_analogy": true}, {"formula": "AgZn5", "space_group": "P-62m", "share_of_atoms": 0.353, "formation_energy_eV_per_atom": -0.032, "structure_is_from": "OQMD"}, {"formula": "Cu17Zn35", "space_group": "P1", "share_of_atoms": 0.278, "formation_energy_eV_per_atom": -0.115, "structure_is_from": "the Materials Project"}], "energy_above_that_mixture_meV_per_atom": 39}, "notes_on_the_results": {"notes": ["No lower state came from starting with parallel spins."]}, "run_times": {"relaxation_and_ground_state": ["The learned potential PET-MAD, first guess at the structure, which DFT may not use (11 atoms): 13 s on 4 vCPUs (AMD EPYC).", "r²SCAN single point, 2 runs (11 atoms): 11 s (72 k-points, spin-polarised) and 15 s (225 k-points, light settings) on 4 vCPUs (AMD EPYC).", "r²SCAN single point, 3 runs (11 atoms): from 7 s (225 k-points, spin-polarised, light settings) to 13 s (600 k-points) on 16 vCPUs (AMD EPYC), summing to 27 s.", "r²SCAN relaxation, 2 runs (11 atoms): 13 s (240 k-points, 5 steps) and 23 s (600 k-points, 6 steps) on 16 vCPUs (AMD EPYC).", "r²SCAN single point with band energies (11 atoms, 336 k-points, bands at 404 k-points): 18 s on 16 vCPUs (AMD EPYC).", "Together these used 24 vCPU-minutes."]}}